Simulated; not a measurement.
{"formula": "RhPt7", "space_group": "Fm-3m", "property": "plasma frequency and Fermi velocity", "method": {"name": "r²SCAN", "program": "The DFT code and BoltzTraP2 26.3.1", "known_error": "In our tests on 28 metals, its plasma frequencies missed the measured ones by 13% in the median and were mostly too high, most of all in the magnets Fe and FeSn, at 1.7 and 2.6 times the measured."}, "notes": ["BoltzTraP2 interpolated the bands from 14696 irreducible k-points. The sums over the Fermi surface are at 300 K, without spin–orbit coupling. The plasma frequency is Drude's, unscreened. All electrons are taken to have one mean free path λ, which isn't calculated. Correlations that make electrons heavier are left out.", "These are the figures of the magnetic order that is given, and can change much with that order."], "caution": "The crystal's structure or ground state is in some doubt; see the notes after the results.", "structure": {"cell": {"a": 7.855}, "sites": [["Rh", "4a", 0, 0, 0], ["Pt", "4b", 0.5, 0.5, 0.5], ["Pt", "24d", 0, 0.25, 0.25]], "relaxed_in": "r²SCAN", "starting_structure": "a calculated one from the Open Quantum Materials Database"}, "values": {"plasma_frequency_eV": 7.41, "rms_fermi_velocity_1e5_m_per_s": 4.71, "resistivity_times_mean_free_path_1e-16_ohm_m2": 4.84, "spin_polarisation_of_current_percent": 0}, "ground_state": {"method": "r²SCAN", "program": "dft", "energy_above_hull_meV_per_atom": 9, "magnetic_order": "ferromagnetic"}, "notes_on_the_results": {"notes": ["The mean plasma frequency is 5.24 eV for the majority spin and 5.24 eV for the minority spin, which add in squares. In these sums the two spins have 0.65 and 0.79 states per eV and atom, with root-mean-square velocities of 4.94 and 4.50 × 10⁵ m/s. With one relaxation time, the current's spin polarisation is 0%.", "The remaining notes are on the crystal's structure and ground state.", "DFT often gives a metal weak moments that the real one lacks, so this one's may not be real.", "The ground state leaves out spin–orbit coupling, which is strong on Rh, and can change or remove the moments, and with them the order and any gap."]}, "run_times": {"this_property": ["r²SCAN single point with band energies, 2 runs (8 atoms, 9×9×9 k-mesh, spin-polarised): 20 s (bands at 35 k-points) and 26 s (bands at 72 k-points) on 4 vCPUs (AMD EPYC).", "r²SCAN single point with band energies, 66 runs (8 atoms, 9×9×9 k-mesh, spin-polarised): from 12 s (bands at 413 k-points) to 28 s (bands at 459 k-points) on 16 vCPUs (AMD EPYC), summing to 20 min.", "BoltzTraP2, band interpolation and Boltzmann transport, 6 runs (8 atoms): from 70 s (41 bands, 72 irreducible k-points) to 4.1 min (41 bands, 2,600 irreducible k-points) on 4 vCPUs (AMD EPYC), summing to 12 min.", "BoltzTraP2, band interpolation and Boltzmann transport, 2 runs (8 atoms, 41 bands): 15 min (7,140 irreducible k-points) and 51 min (14,696 irreducible k-points) on 32 vCPUs (AMD EPYC).", "Together these used 42 vCPU-hours."]}}